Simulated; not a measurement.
{"formula": "SnO2", "space_group": "Pa-3", "property": "refractive index and optical absorption", "method": {"name": "r²SCAN by independent particles, moved to HSE06's gap, without excitons, local fields, phonons or spin–orbit coupling", "program": "dft", "known_error": "In our tests on 54 crystals with direct gaps over 1.2 eV, it missed the refractive index measured below the gap by 3% on average, while Abbe numbers were about a quarter too high, and absorption near the edge was often only half the measured."}, "notes": ["The onsets share the error of HSE06's gap. In our tests on 31 oxides and halides of Zn, Cd, Ga, In, Ge, Sn or Sb, HSE06's gap was nearly always narrower than the measured one, by 0.55 eV on average.", "The remaining notes are on the crystal's structure and ground state.", "The gap of an oxide of Zn, Cd, In or tetravalent Sn in r²SCAN is often half the real one."], "caution": "Some of these results are doubtful; see the notes after them.", "values": {"refractive_index_at_long_wavelengths": 2.07, "electronic_permittivity": 4.28, "refractive_index_at_589_nm": 2.14, "abbe_number": null, "onset_of_direct_absorption_at_1_per_μm_eV": 2.69, "onset_above_band_gap_eV": 0.12, "onset_of_direct_absorption_at_10_per_μm_eV": 4.73, "direct_absorption_at_589_nm_per_μm": 0, "efficiency_of_an_ideal_solar_cell_0.5_μm_thick_by_direct_absorption_percent": 8.4}, "measured": ["Measured on SnO2 (P42/mnm): electronic permittivity 4.05 (average over crystal directions).", "Measured on SnO2 (rutile, P42/mnm): electronic permittivity 3.9.", "Measured on SnO2 (P42/mnm): refractive index 1.997 (at 589 nm).", "Measured on SnO2 (P42/mnm): refractive index 2 (at 589 nm).", "Measured on SnO2 (rutile, P42/mnm): refractive index 2 (approximate)."], "structure": {"cell": {"a": 5.101}, "sites": [["Sn", "4a", 0, 0, 0], ["O", "8c", 0.3397, 0.3397, 0.3397]], "relaxed_in": "r²SCAN", "starting_structure": "a calculated one from the Materials Project"}, "ground_state": {"method": "r²SCAN", "program": "dft", "energy_above_hull_meV_per_atom": 99, "magnetic_order": "none"}, "notes_on_the_results": {"notes": ["Every transition is moved up by 0.99 eV, which makes the least direct gap 2.67 eV, as in HSE06. The band gap in HSE06 is 2.57 eV, and without phonons nothing is absorbed between the two.", "The transition across r²SCAN's least direct gap, at Γ, is allowed: its Kane energy 2|p|²/m is 5.0 eV, as a mean over polarisations. That is summed over the 3 transitions within about 0.03 eV of the lowest.", "Up to 10 eV, the mean ε₂, smoothed, has peaks of 5.6 at 7.9 eV and 4.4 at 8.7 eV.", "The index rises by 0.0910 from 656 to 486 nm, for an Abbe number of 12.6, which doesn't count, since the crystal absorbs at or near those wavelengths.", "Sunlight (AM1.5G) offers 5.4 mA/cm² above the band gap of 2.57 eV, of which a film 500 nm thick on a mirror, with no reflection at its front, absorbs 4.0. With only the radiative loss of a perfect absorber with that gap, a film's efficiency would be 8.4%.", "The remaining notes are on the crystal's structure and ground state.", "The crystal lies 99 meV per atom above another structure of this formula, one from the Materials Project in space group P4_2/mnm."]}, "run_times": {"this_property": ["HSE06 single point with band energies (12 atoms, 5×5×5 k-mesh, bands at 1 k-point): 29 s on 16 vCPUs (AMD EPYC).", "r²SCAN single point with independent-particle optics, 2 runs (12 atoms, 128 k-points): 9 s (1 k-point for the optics, 17 empty bands) and 1.8 min (32 empty bands) on 4 vCPUs (AMD EPYC).", "Together these used 16 vCPU-minutes."]}}